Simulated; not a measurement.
{"formula": "K2Co3ScF12", "space_group": "C2/m", "property": "refractive index and optical absorption", "method": {"name": "r²SCAN+U by independent particles, moved to HSE06's gap, without excitons, local fields, phonons or spin–orbit coupling", "program": "dft", "known_error": "We have no test on magnets, and in our tests on 54 other crystals with direct gaps over 1.2 eV, it missed the refractive index measured below the gap by 3% on average."}, "notes": ["HSE06 can hold up moments and open a false gap in a compound that is really a metal, as many with one d electron or a mixed valence are.", "The onsets share the error of HSE06's gap. In our tests on 44 magnetic insulators of 3d metals, HSE06 missed the measured gap, mostly an edge of absorption, by 0.7 eV on average, and was usually too wide.", "The remaining notes are on the crystal's structure and ground state.", "In our tests on five chlorides and bromides, the gap in r²SCAN with a U was up to 1.5 eV too narrow. We have tested no fluoride, whose gap may be several eV too narrow.", "r²SCAN+U can choose the wrong magnetic order, or give one to a crystal that really has none.", "With a U, an order of the d orbitals can distort a crystal far more than it really does."], "caution": "Some of these results are doubtful; see the notes after them.", "structure": {"cell": {"a": 12.654, "b": 7.38, "c": 7.507, "beta": 124.65}, "sites": [["K", "4i", 0.3405, 0, 0.6991], ["Co", "2a", 0, 0, 0], ["Co", "4e", 0.25, 0.25, 0], ["Sc", "2c", 0, 0, 0.5], ["F", "4i", 0.0655, 0, 0.308], ["F", "4i", 0.3223, 0, 0.0477], ["F", "8j", 0.1187, 0.1872, 0.065], ["F", "8j", 0.1346, 0.1884, 0.6755]], "relaxed_in": "r²SCAN+U (U = 2.3 eV on Co)", "starting_structure": "a calculated one from the Alexandria database"}, "values": {"refractive_index_at_long_wavelengths": 1.51, "electronic_permittivity": 2.29, "refractive_index_at_589_nm": 1.55, "refractive_index_at_589_nm_by_polarisation": {"at 23° from c": 1.44, "at 11° from a": 1.56, "along b": 1.66}, "birefringence_at_long_wavelengths": 0.128, "birefringence_at_589_nm": 0.219, "abbe_number": null, "onset_of_direct_absorption_at_1_per_μm_eV": 1.91, "onset_above_band_gap_eV": 0.57, "onset_of_direct_absorption_at_10_per_μm_eV": 2.83, "direct_absorption_at_589_nm_per_μm": 2.3, "efficiency_of_an_ideal_solar_cell_0.5_μm_thick_by_direct_absorption_percent": 16.4}, "ground_state": {"method": "r²SCAN+U", "program": "dft", "energy_above_hull_meV_per_atom": 53, "magnetic_order": "antiferromagnetic", "kind_of_order_is_decided_in_this_method": false}, "notes_on_the_results": {"notes": ["Every transition is moved up by 0.91 eV, which makes the least direct gap 1.34 eV, as in HSE06. That is also its band gap.", "The transition across r²SCAN+U's least direct gap is forbidden or nearly so: its Kane energy 2|p|²/m is under 0.01 eV. No transition at that point up to 3.0 eV higher has a mean Kane energy of 1 eV.", "Direct absorption that is under 1 per μm, but can still matter in a thick piece, begins at the least direct gap of 1.34 eV.", "Some polarisation reaches 1 per μm at 1.71 eV, and each has done so by 1.92 eV. But they don't all reach it at once until 4.83 eV.", "Up to 8 eV, the mean ε₂, smoothed by 0.1 eV, has 7 peaks, of which the lowest in energy and the most prominent are 0.35 at 2.1 eV, 0.92 at 2.8 eV, 0.54 at 4.1 eV and 0.55 at 6.3 eV.", "Light of 589 nm lies above the direct gap, so the index there is the real part of a complex one, which we haven't tested and which can change fast with the wavelength. The mean index rises by 0.0683 from 656 to 486 nm, for an Abbe number of 8.1, which doesn't count, since the crystal absorbs at or near those wavelengths.", "Sunlight (AM1.5G) offers 35.0 mA/cm² above the band gap of 1.34 eV, of which a film 500 nm thick on a mirror, with no reflection at its front, absorbs 17.3. With only the radiative loss of a perfect absorber with that gap, a film's efficiency would be 16.4%. That is as uncertain as the absorption near the edge.", "The shift exceeds the gap that it corrects, so the strength of the absorption near the edge is uncertain. Where that absorption is strong, the index is uncertain too, even at long wavelengths. In a magnet one shift for all transitions is crude, and those within an ion's own shell, which colour many such crystals, are missing.", "The remaining notes are on the crystal's structure and ground state.", "The crystal's relaxation began in space group R-3m with 18 atoms in the primitive cell, and didn't keep that symmetry.", "The magnetic order is undecided, since the lowest states are too close to rank with confidence.", "Against the structure on which the magnetic orders were first compared, the lowest one's relaxation shifts atoms by up to 0.13 Å."]}, "run_times": {"this_property": ["HSE06 single point with band energies (36 atoms, 15 k-points, bands at 5 k-points, spin-polarised): 2.2 min on 32 vCPUs (Intel Xeon).", "r²SCAN+U single point with independent-particle optics (36 atoms, 192 k-points, 322 bands, k·p interpolation between the k-points, spin-polarised): 13 min on 16 vCPUs (Intel Xeon).", "r²SCAN+U single point with independent-particle optics (36 atoms, 192 k-points, 1 k-point for the optics, 82 empty bands, spin-polarised): 6.2 min on 16 vCPUs (Intel Xeon).", "Together these used 6.2 vCPU-hours."]}}